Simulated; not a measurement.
{"formula": "CaPdAuGe2", "space_group": "I-4m2", "property": "plasma frequency and Fermi velocity", "method": {"name": "r²SCAN", "program": "The DFT code and BoltzTraP2 26.3.1", "known_error": "In our tests on 28 metals, its plasma frequencies missed the measured ones by 13% in the median and were mostly too high, most of all in the magnets Fe and FeSn, at 1.7 and 2.6 times the measured."}, "notes": ["BoltzTraP2 interpolated the bands from 180 irreducible k-points. The sums over the Fermi surface are at 300 K, without spin–orbit coupling. The plasma frequency is Drude's, unscreened. All electrons are taken to have one mean free path λ, which isn't calculated. Correlations that make electrons heavier are left out."], "values": {"plasma_frequency_eV": 5.37, "rms_fermi_velocity_1e5_m_per_s": 7.08, "resistivity_times_mean_free_path_1e-16_ohm_m2": 13.2, "lowest_plasma_frequency_eV": 5.05, "highest_plasma_frequency_eV": 5.94, "resistivity_times_mean_free_path_along_best_axis_1e-16_ohm_m2": 11.6, "resistivity_times_mean_free_path_along_worst_axis_1e-16_ohm_m2": 14.1}, "structure": {"cell": {"a": 4.377, "c": 10.202}, "sites": [["Ca", "2a", 0, 0, 0], ["Pd", "2c", 0, 0.5, 0.25], ["Au", "2d", 0, 0.5, 0.75], ["Ge", "4e", 0, 0, 0.3792]], "relaxed_in": "r²SCAN", "starting_structure": "a calculated one from the Alexandria database"}, "ground_state": {"method": "r²SCAN", "program": "dft", "energy_above_hull_meV_per_atom": 52, "magnetic_order": "none"}, "notes_on_the_results": {"notes": ["The plasma frequency is 5.05 eV in the ab plane and 5.94 along c, with a root mean square of 5.37. On their own k-mesh, these sums have 0.43 states per eV and atom at the Fermi level.", "The resistivity times λ is 14.1 × 10⁻¹⁶ Ω m² in the ab plane and 11.6 along c, with a harmonic mean of 13.2."]}, "run_times": {"this_property": ["r²SCAN single point with band energies, 3 runs (5 atoms, 512 k-points): from 16 s (bands at 89 k-points) to 30 s (bands at 320 k-points) on 4 vCPUs (AMD EPYC), summing to 67 s.", "BoltzTraP2, band interpolation and Boltzmann transport, 2 runs (5 atoms, 4 bands): 16 s (180 irreducible k-points) and 17 s (89 irreducible k-points) on 4 vCPUs (Intel Xeon).", "Together these used 6.7 vCPU-minutes."]}}